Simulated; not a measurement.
{"title": "On YF₃(010), AlCl(CH₃)₂ hands one CH₃ to one Y atom, and leaves with one of the surface's halogen atoms", "sort": "barrier of a ligand exchange", "process": "A model of a step in thermal atomic layer etching. Materials and reagents are varied systematically, so this pair needn't be a known or workable etch.", "equation": "F* + AlCl(CH₃)₂ → CH₃* + AlFCl(CH₃)", "notation": "A star marks what is bound to the surface. Each gas is the one written molecule, though some would condense or form dimers, as those of Al and Ga do strongly.", "surface": "YF₃(010). The reacting atom is one of the top Y atoms, chosen for its low coordination. It starts with 8 F as neighbours, of which no F is terminal. Only paths that hand the ligand to that atom were searched.", "series": [{"series": "On fluorides and fluorinated surfaces, AlCl(CH₃)₂ hands one CH₃ to a metal atom, and leaves with one of the surface's halogen atoms", "what_changes": "the surface", "here": "YF₃(010)"}, {"series": "On YF₃(010), a reagent hands one CH₃ to one Y atom, and leaves with one of the surface's halogen atoms", "what_changes": "the reagent", "here": "AlCl(CH₃)₂"}, {"series": "On YF₃(010), a compound of Al hands one CH₃ to one Y atom, and leaves with one of the surface's halogen atoms", "what_changes": "the ligands that stay", "here": "AlCl(CH₃)₂"}, {"series": "On YF₃(010), AlCl(CH₃)₂ hands one CH₃ after another to one Y atom", "what_changes": "the number that the atom has already", "here": 0}], "method": {"slab": "The slab was cut from the crystal, at r²SCAN+rVV10's lattice, as a stoichiometric and nonpolar one whose ending the learned potential PET-MAD chose. Both its sides were relaxed in r²SCAN+rVV10 before its lowest atoms were held. For this record DFT relaxed all but the 36 held atoms of the slab's 144 (Y₃₆F₁₀₈), in a periodic cell of 13.02 by 13.46 Å at 71° (1.66 nm²) that is 27.5 Å high.", "dft": "Plane-wave PAW DFT, with a cutoff of 570 eV (around which the plane waves fade out), the Γ point alone, Gaussian smearing of 0.02 eV and a dipole correction. Each gas is one molecule in a box, at the same cutoff. Structures were converged on r²SCAN+rVV10's own forces, to 0.03 eV/Å unless a doubt says otherwise, by our optimiser, in which a learned potential only chooses the next point. Each energy is then a single point with a search for lower electronic states, magnetic ones included. The values in HSE06-D3(BJ), rev-vdW-DF2, RPBE and ωB97M-V are such single points on r²SCAN+rVV10's structures, and not those methods' own minima or saddles. RPBE has no dispersion term, so can put a state that dispersion binds, as it does a large adsorbed molecule, far too high.", "search": "Paths were searched with the potential PET-MAD (PET-MAD-S 1.6, learned from r²SCAN without spin), with D3(BJ) added. From 32 choices of reacting atoms it relaxed 259 poses with the bonds half made, tried to climb from 46 of them to saddles, and drove the bonds from 20 other starts, and found 27 paths, repeats included. The choices were of these sorts: Al goes to a bridging F of the same Y atom; Al goes to a bridging F that isn't bonded to that Y atom. 7 of the lowest paths were then tried in DFT. The record gives one that runs downhill from the gas if there is one, and otherwise the lowest, preferring those without side reactions. Each saddle has a negative curvature in DFT, and was followed down on both sides. A lower path, or another reaction altogether, may exist. Any barrier between the gas and the path's start wasn't searched for in DFT. Where a path's products lie above its saddle, it was ranked mostly by their energy in the potential. The potential also searched for deeper bound states, from about 30 starts in which the ligand had already passed. In r²SCAN+rVV10, none had a rise to the products over 0.1 eV above the path's largest.", "zero_point_terms": "They are harmonic, from the vibrations of 13 atoms at and around the reacting bonds, with all the others held.", "warnings": "The optimiser's points go through the program's interface for dynamics, which can warn of a trajectory's energy whenever the search jumps to an unrelated structure. A real change of electronic state at a given structure shows against its single point, and is then listed as a doubt."}, "known_errors": ["This sort missed our check against the temperatures at which chlorosilanes begin to exchange Cl for F on fluoride powders, which tests only an order. Over 14 cases, the path's highest point over the free reagent in r²SCAN+rVV10 put 16 of 22 like pairs (73%) in the measured order, where the mark was 75% and chance gives 50%. No other reagent or sort of surface was tested. Si(CH₃)₄, which doesn't react, lay above SiCl₄ on 5 of the 5 fluorides that have both values, where the mark was 5 of 6. No single step's measured barrier was found.", "A search with twice the effort and another seed led DFT to a highest saddle or a product over 0.1 eV lower in 8 of 28 repeated cases (by up to 1.19 eV), and to another sort of outcome in 3. On bare oxides alone, it found a lower one in 4 of 7. A finer k-mesh changed 14 cases' energies by 0.003 eV on average (0.4% of their mean size), and by at most 0.01.", "Molecules and crystals passed our check of the changes between like cases, against measured or tabulated enthalpies, which include the vibrations that these energies lack. r²SCAN+rVV10's mean errors, with their shares of the enthalpies' mean size, were 0.17 eV (5%) for 19 sublimations of halides, 0.10 eV (9%) for 13 gaseous dimers and adducts, 0.31 eV (33%) for 9 gas reactions that each exchange two to four F for Cl (half of it from InF₃ alone) and 0.33 eV (35%) for 4 reactions that form gaseous acetylacetonates. In the first two groups its values mostly lie above the enthalpies. On r²SCAN+rVV10's structures the four shares were 4, 8, 50 and 52% in HSE06-D3(BJ); 11, 10, 39 and 46% in rev-vdW-DF2; 43, 42, 41 and 53% in RPBE; 4, 5, 35 and 24% in ωB97M-V.", "Energies are electronic ones, extrapolated to no smearing, with no zero-point, thermal or entropy terms and no spin–orbit coupling. They hold for this slab and coverage, and the slab's size wasn't varied for this case."], "reacting_bonds": {"site_and_mechanism": "Al goes to a bridging F of the same Y atom", "bonds_to_form": ["C147–Y27", "Al145–F128"], "bonds_to_break": ["Al145–C147"], "bonds_free_to_break_or_stay": ["F128–Y27"]}, "outcome": "One saddle was found on the path. The step's largest rise is from the adsorbed complex to the products apart.", "values": [{"quantity": "barrier", "definition": "The energy of the saddle less that of the adsorbed complex. The path itself starts 0.27 eV above the latter, and no barrier between those two was calculated.", "eV": {"r²SCAN+rVV10": 1.46, "HSE06-D3(BJ)": 1.5, "rev-vdW-DF2": 1.47, "RPBE": 1.54, "ωB97M-V": 1.51}, "agreement": "The slab's 4 methods with dispersion span 0.05 eV, or 3% of r²SCAN+rVV10's value.", "zero_point_term_to_add_eV": {"r²SCAN+rVV10": -0.03}}, {"quantity": "saddle's energy from the gas", "definition": "The energy of the saddle less that of the reactants apart. It's negative where the saddle lies below the gas's level.", "eV": {"r²SCAN+rVV10": -0.13, "HSE06-D3(BJ)": -0.1, "rev-vdW-DF2": 0.18, "RPBE": 1.2, "ωB97M-V": -0.05}, "agreement": "The slab's 4 methods with dispersion disagree on the sign, and span 0.31 eV, at least twice the size of r²SCAN+rVV10's value. RPBE, without dispersion, has the opposite sign to r²SCAN+rVV10.", "zero_point_term_to_add_eV": {"r²SCAN+rVV10": 0.01}}, {"quantity": "reverse barrier", "definition": "The energy of the saddle less that of the path's end.", "eV": {"r²SCAN+rVV10": 1.11, "HSE06-D3(BJ)": 1.09, "rev-vdW-DF2": 1.07, "RPBE": 1.0, "ωB97M-V": 1.13}, "agreement": "The slab's 4 methods with dispersion span 0.06 eV, or 5% of r²SCAN+rVV10's value.", "zero_point_term_to_add_eV": {"r²SCAN+rVV10": -0.03}}, {"quantity": "largest rise", "definition": "Each method's own largest rise from one state to a later one, between the reactants and the products, among the states that it calculated. In r²SCAN+rVV10 it's from the adsorbed complex to the products apart.", "eV": {"r²SCAN+rVV10": 2.54, "HSE06-D3(BJ)": 2.53, "rev-vdW-DF2": 2.22, "RPBE": 1.54, "ωB97M-V": 2.52}, "agreement": "The slab's 4 methods with dispersion span 0.32 eV, or 13% of r²SCAN+rVV10's value.", "zero_point_term_to_add_eV": {"r²SCAN+rVV10": -0.06}}, {"quantity": "adsorption energy", "definition": "The energy of the adsorbed complex less that of the reactants apart. It's negative where the gas binds. That state is a chemically bound adduct, with Al145–F128 formed. Only places near the reacting sites were searched.", "eV": {"r²SCAN+rVV10": -1.59, "HSE06-D3(BJ)": -1.6, "rev-vdW-DF2": -1.29, "RPBE": -0.35, "ωB97M-V": -1.56}, "agreement": "The slab's 4 methods with dispersion agree on the sign, and span 0.31 eV, or 19% of r²SCAN+rVV10's value. RPBE, without dispersion, has the same sign as r²SCAN+rVV10.", "zero_point_term_to_add_eV": {"r²SCAN+rVV10": 0.05}}, {"quantity": "reaction energy", "definition": "The energy of the products apart less that of the reactants apart. It's negative where the step releases energy. The surface after was relaxed from this path's end, and may not be in its lowest form.", "eV": {"r²SCAN+rVV10": 0.95, "HSE06-D3(BJ)": 0.93, "rev-vdW-DF2": 0.93, "RPBE": 1.06, "ωB97M-V": 0.96}, "agreement": "The slab's 4 methods with dispersion agree on the sign, and span 0.03 eV, or 3% of r²SCAN+rVV10's value. RPBE, without dispersion, has the same sign as r²SCAN+rVV10.", "zero_point_term_to_add_eV": {"r²SCAN+rVV10": -0.01}}, {"quantity": "reaction energy before anything leaves", "definition": "The energy of the path's end less that of the reactants apart.", "eV": {"r²SCAN+rVV10": -1.25, "HSE06-D3(BJ)": -1.19, "rev-vdW-DF2": -0.89, "RPBE": 0.19, "ωB97M-V": -1.18}, "agreement": "The slab's 4 methods with dispersion agree on the sign, and span 0.36 eV, or 29% of r²SCAN+rVV10's value. RPBE, without dispersion, has the opposite sign to r²SCAN+rVV10.", "zero_point_term_to_add_eV": {"r²SCAN+rVV10": 0.04}}, {"quantity": "desorption energy of what leaves", "definition": "The energy of the products apart less that of the path's end. It includes the surface's relaxation afterwards, and no barrier to it was searched for.", "eV": {"r²SCAN+rVV10": 2.2, "HSE06-D3(BJ)": 2.12, "rev-vdW-DF2": 1.82, "RPBE": 0.86, "ωB97M-V": 2.14}, "agreement": "The slab's 4 methods with dispersion agree on the sign, and span 0.38 eV, or 17% of r²SCAN+rVV10's value. RPBE, without dispersion, has the same sign as r²SCAN+rVV10.", "zero_point_term_to_add_eV": {"r²SCAN+rVV10": -0.06}}], "rate_constants": {"about": "log₁₀ of rates in s⁻¹ over one saddle at one site, by harmonic transition-state theory. Each takes its method's energies, and r²SCAN+rVV10's quantum vibrations of the atoms that the zero-point terms cover, with those under 50 cm⁻¹ raised to that. The spread is that of the methods with dispersion. It isn't the whole error, since tunnelling, other paths, anharmonic motion and the other atoms' entropy are left out. None is given where a barrier is too low for the theory, or from a molecule that the method binds by under 3kT. They haven't been checked against measurements, and aren't rates of growth or etching.", "tables": [{"of": "From the gas over the saddle. It's for a free site and an ideal gas at 1 Torr, and holds while adsorbed molecules mostly desorb again. None is given where they would mostly fill the site. The products lie above this saddle, so the whole step can be far slower.", "rates": [{"celsius": 250, "log10_per_second": {"r²SCAN+rVV10": null, "HSE06-D3(BJ)": null, "rev-vdW-DF2": -2.8, "RPBE": -12.6, "ωB97M-V": null}}, {"celsius": 350, "log10_per_second": {"r²SCAN+rVV10": 0.1, "HSE06-D3(BJ)": -0.2, "rev-vdW-DF2": -2.4, "RPBE": -10.7, "ωB97M-V": -0.6}, "spread_in_decades": 2.5}]}, {"of": "From the adsorbed complex over the saddle. The molecule can desorb instead, so this doesn't rank gases by how readily they react. The products lie above this saddle, so the whole step can be far slower.", "rates": [{"celsius": 150, "log10_per_second": {"r²SCAN+rVV10": -4.8, "HSE06-D3(BJ)": -5.3, "rev-vdW-DF2": -4.9, "RPBE": -5.8, "ωB97M-V": -5.4}, "spread_in_decades": 0.6}, {"celsius": 250, "log10_per_second": {"r²SCAN+rVV10": -1.5, "HSE06-D3(BJ)": -1.9, "rev-vdW-DF2": -1.6, "RPBE": -2.4, "ωB97M-V": -2.0}, "spread_in_decades": 0.5}, {"celsius": 350, "log10_per_second": {"r²SCAN+rVV10": 0.7, "HSE06-D3(BJ)": 0.3, "rev-vdW-DF2": 0.6, "RPBE": 0.0, "ωB97M-V": 0.3}, "spread_in_decades": 0.4}]}, {"of": "Backwards from the path's end over the saddle. The molecule can desorb instead, so this doesn't rank gases by how readily they react.", "rates": [{"celsius": 150, "log10_per_second": {"r²SCAN+rVV10": 0.0, "HSE06-D3(BJ)": 0.3, "rev-vdW-DF2": 0.5, "RPBE": 1.3, "ωB97M-V": -0.2}, "spread_in_decades": 0.7}, {"celsius": 250, "log10_per_second": {"r²SCAN+rVV10": 2.5, "HSE06-D3(BJ)": 2.7, "rev-vdW-DF2": 2.9, "RPBE": 3.5, "ωB97M-V": 2.3}, "spread_in_decades": 0.6}, {"celsius": 350, "log10_per_second": {"r²SCAN+rVV10": 4.2, "HSE06-D3(BJ)": 4.4, "rev-vdW-DF2": 4.6, "RPBE": 5.1, "ωB97M-V": 4.0}, "spread_in_decades": 0.6}]}]}, "notes": ["The potential also found a route to the products apart with no saddle, whose top it puts at +1.0 eV, so the gas may be able to leave without crossing this one.", "The bond Al145–F128 is already made at the path's start, so the reagent is chemically bound there, and any barrier to that bond's forming is unknown."], "states": {"about": "All of these are r²SCAN+rVV10's, unless a key names another method. An atom's number is its place in the cell, and a bonded neighbour is any atom within about 1.3 times the sum of the covalent radii, which at a saddle can be a mere contact. Energies count from the surface before the step, with any arriving gas far away. An imaginary wavenumber is from DFT's curvature along a direction that the optimiser's model gave, so its size is a lower limit. Stiff vibrations are the harmonic ones above 1300 cm⁻¹, of the atoms around the reacting bonds alone. A slab's gap and edges are those of the whole thin slab at its k-points, surface states and underside included, so they aren't the material's own. Where a molecule has no bound empty level, its LUMO is a state of its box. The dipole is the whole cell's, and is positive where its positive end is on top.", "in_order": [{"state": "the surface before the step", "is": "a minimum", "lengths_Å": {"F128–Y27": 2.22}, "bonded_neighbours_Å": {"Y27": "8 F at 2.22 to 2.46", "F128": "Y28 2.22, Y27 2.22"}, "bader_charges_e": {"Y27": 2.42, "F128": -0.8}, "gap_eV": {"r²SCAN+rVV10": 7.86, "HSE06-D3(BJ)": 9.2}, "band_edges_from_the_vacuum_eV": {"r²SCAN+rVV10": {"highest_filled": -9.49, "lowest_empty": -1.62}, "HSE06-D3(BJ)": {"highest_filled": -10.59, "lowest_empty": -1.39}}, "dipole_e_Å": 0.0}, {"state": "the arriving gas", "is": "a molecule of AlC₂H₆Cl", "lengths_Å": {"Al145–C147": 1.94}, "bonded_neighbours_Å": {"Al145": "C151 1.94, C147 1.94, Cl146 2.11", "C147": "H148 1.09, H150 1.09, H149 1.09, Al145 1.94"}, "bader_charges_e": {"Al145": 2.36, "C147": -0.77}, "homo_lumo_gap_eV": {"r²SCAN+rVV10": 5.82, "HSE06-D3(BJ)": 6.49}}, {"state": "the adsorbed complex", "is": "a minimum off the path, the lowest that was found with the gas whole, which may lie at another site", "energy_eV": -1.59, "lengths_Å": {"Al145–C147": 1.95, "Al145–F128": 1.83, "Cl146–Y28": 2.86}, "bonded_neighbours_Å": {"Y28": "8 F at 2.24 to 2.48, Cl146 2.86", "F128": "Al145 1.83, Y27 2.28, Y28 2.47", "Al145": "F128 1.83, C151 1.94, C147 1.95, Cl146 2.22", "Cl146": "Al145 2.22, Y28 2.86", "C147": "H150 1.09, H149 1.10, H148 1.10, Al145 1.95"}, "bader_charges_e": {"Y28": 2.41, "F128": -0.89, "Al145": 2.44, "Cl146": -0.81, "C147": -0.76, "sum over the atoms from the gas": 0.09}, "gap_eV": {"r²SCAN+rVV10": 5.0, "HSE06-D3(BJ)": 5.85}, "dipole_e_Å": -0.14, "other_bonds_since_the_reactants": "Y28–Cl146 formed"}, {"state": "the path's start", "is": "a minimum", "energy_eV": -1.32, "lengths_Å": {"C147–Y27": 3.1, "Al145–F128": 1.86, "Al145–C147": 1.96, "F128–Y27": 2.56}, "other_bonds_since_the_reactants": "Y25–Cl146 formed"}, {"state": "the saddle", "is": "a saddle", "energy_eV": -0.13, "lengths_Å": {"C147–Y27": 2.42, "Al145–F128": 1.78, "Al145–C147": 2.87, "F128–Y27": 3.45}, "angles_deg": {"Al145–C147–Y27": 105, "F128–Y27–C147": 53, "C147–Al145–F128": 68, "Y27–F128–Al145": 103}, "imaginary_wavenumber_per_cm": 84, "bonded_neighbours_Å": {"Y27": "F57 2.24, F124 2.26, F102 2.34, F61 2.39, F101 2.43, F95 2.47, F67 2.47, C147 2.42", "F128": "Al145 1.78, Y28 2.18", "Al145": "F128 1.78, F129 1.86, C151 1.93, Cl146 2.19", "C147": "H149 1.10, H148 1.10, H150 1.11, Y27 2.42"}, "bader_charges_e": {"Y27": 2.34, "F128": -0.87, "Al145": 2.5, "C147": -0.47}, "gap_eV": {"r²SCAN+rVV10": 3.96, "HSE06-D3(BJ)": 4.79}, "dipole_e_Å": -0.25, "other_bonds_since_the_reactants": "Y25–Cl146 and F129–Al145 formed"}, {"state": "the path's end", "is": "a minimum", "energy_eV": -1.25, "lengths_Å": {"C147–Y27": 2.58, "Al145–F128": 1.77, "Al145–C147": 4.12, "F128–Y27": 4.64}, "bonded_neighbours_Å": {"Y27": "F124 2.22, F102 2.24, F57 2.27, F61 2.29, F101 2.32, F95 2.36, F67 2.48, C147 2.58", "F128": "Al145 1.77, Y28 2.29, Y7 2.61", "Al145": "F129 1.72, F128 1.77, C151 1.92, Cl146 2.15", "C147": "H148 1.10, H149 1.11, H150 1.11, Y28 2.58, Y27 2.58"}, "bader_charges_e": {"Y27": 2.38, "F128": -0.88, "Al145": 2.5, "C147": -0.56}, "gap_eV": {"r²SCAN+rVV10": 5.14, "HSE06-D3(BJ)": 6.01}, "dipole_e_Å": 0.06, "other_bonds_since_the_reactants": "Y7–F128, Y25–Cl146, Y28–C147 and F129–Al145 formed, and Y28–F129 parted"}, {"state": "the surface after the step", "is": "a minimum", "lengths_Å": {"C147–Y27": 2.56}, "stiff_vibrations_per_cm": [1425, 1440, 2904, 2951, 3023], "bonded_neighbours_Å": {"Y27": "F124 2.23, F102 2.24, F57 2.28, F61 2.29, F101 2.32, F95 2.38, F67 2.47, C147 2.56", "C147": "H148 1.10, H149 1.11, H150 1.11, Y27 2.56, Y28 2.58"}, "bader_charges_e": {"Y27": 2.37, "C147": -0.56}, "gap_eV": {"r²SCAN+rVV10": 5.07, "HSE06-D3(BJ)": 5.93}, "band_edges_from_the_vacuum_eV": {"r²SCAN+rVV10": {"highest_filled": -6.69, "lowest_empty": -1.62}, "HSE06-D3(BJ)": {"highest_filled": -7.3, "lowest_empty": -1.37}}, "dipole_e_Å": 0.05, "other_bonds_since_the_reactants": "Y28–C147 formed"}, {"state": "the leaving gas", "is": "a molecule of AlCH₃ClF", "lengths_Å": {"Al145–F128": 1.64}, "stiff_vibrations_per_cm": [1443, 1443, 3029, 3100, 3123], "bonded_neighbours_Å": {"F128": "Al145 1.64", "Al145": "F128 1.64, C151 1.92, Cl146 2.09"}, "bader_charges_e": {"F128": -0.89, "Al145": 2.44}, "homo_lumo_gap_eV": {"r²SCAN+rVV10": 6.89, "HSE06-D3(BJ)": 7.41}}]}, "structures": {"about": "Positions in Å of the reacting groups and the atoms that hold them, with the vacuum along +z. The minima and saddles are r²SCAN+rVV10's. The slab is periodic in its plane, so two bonded atoms may be printed a cell apart.", "the path's start": "Y7 10.53 -0.84 14.11; Y25 13.37 2.41 14.26; Y27 10.56 5.59 14.15; Y28 8.97 2.28 14.05; F128 9.45 3.86 15.67; F129 10.08 0.93 15.36; Al145 10.57 3.71 17.14; Cl146 12.20 2.22 16.86; C147 11.42 5.48 17.13; H148 12.06 5.84 16.32; H149 10.76 6.29 17.43; H150 12.15 5.34 17.94; C151 9.38 3.13 18.55; H152 8.52 3.80 18.67; H153 8.97 2.13 18.35; H154 9.88 3.07 19.51", "the saddle": "Y7 10.58 -0.90 14.12; Y25 13.37 2.39 14.24; Y27 10.61 5.58 14.28; Y28 8.90 2.26 13.98; F128 9.01 3.06 16.00; F129 10.17 0.96 15.59; Al145 10.34 2.28 16.88; Cl146 12.52 2.02 16.90; C147 10.73 5.11 16.65; H148 11.53 5.81 16.95; H149 9.81 5.49 17.12; H150 11.02 4.23 17.26; C151 9.63 1.83 18.61; H152 8.54 1.75 18.61; H153 10.04 0.88 18.98; H154 9.90 2.59 19.35", "the path's end": "Y7 10.55 -0.91 14.16; Y25 13.39 2.39 14.21; Y27 10.50 5.55 14.12; Y28 8.98 2.44 14.05; F128 10.06 1.19 15.64; F129 11.29 -0.82 16.36; Al145 10.90 0.68 17.11; Cl146 12.56 2.04 17.06; C147 9.19 4.23 15.90; H148 8.46 5.00 16.18; H149 8.81 3.33 16.43; H150 10.09 4.46 16.49; C151 9.78 0.60 18.67; H152 8.89 0.00 18.49; H153 10.30 0.16 19.53; H154 9.45 1.60 18.98"}, "run_times": ["search for a molecule's low forms with the learned potential OrbMol-v2, 2 runs (7 to 10 atoms): 16 to 21 s each on 8 vCPUs (AMD EPYC).", "search for the step's paths with the learned potential PET-MAD and D3(BJ) (154 atoms): 9,983 s on 16 vCPUs (AMD EPYC).", "r²SCAN+rVV10 relaxation, with the learned potential PET-MAD choosing the steps, 8 runs (144 to 154 atoms): 45 to 398 s each on 16 vCPUs (AMD EPYC, Intel Xeon).", "r²SCAN+rVV10 single point, with a search for lower electronic states, 11 runs (144 to 154 atoms): 117 to 389 s each on 16 vCPUs (AMD EPYC, Intel Xeon).", "r²SCAN+rVV10 relaxation of a molecule in the DFT code, with the learned potential PET-MAD choosing the steps, 3 runs (7 to 10 atoms): 19 to 35 s each on 8 vCPUs (AMD EPYC).", "r²SCAN+rVV10 single point of a molecule in the DFT code, with a search for lower electronic states, 5 runs (7 to 10 atoms): 25 to 54 s each on 8 vCPUs (AMD EPYC).", "r²SCAN+rVV10 search for saddles and their ends in the DFT code, with the learned potential PET-MAD choosing the steps (154 atoms): 4,191 s on 16 vCPUs (AMD EPYC).", "rev-vdW-DF2 single point of a molecule in the DFT code, with a search for lower electronic states, 4 runs (7 to 10 atoms): 18 to 37 s each on 8 vCPUs (AMD EPYC).", "RPBE single point of a molecule in the DFT code, with a search for lower electronic states, 4 runs (7 to 10 atoms): 11 to 24 s each on 8 vCPUs (AMD EPYC).", "HSE06-D3(BJ) single point of a molecule in the DFT code, with a search for lower electronic states, 4 runs (7 to 10 atoms): 32 to 42 s each on 8 vCPUs (AMD EPYC).", "ωB97M-V single point of a molecule in the DFT code, with a search for lower electronic states, 2 runs (7 to 10 atoms): 50 to 82 s each on 8 vCPUs (AMD EPYC).", "rev-vdW-DF2 single point, with a search for lower electronic states, 3 runs (144 to 147 atoms): 46 to 126 s each on 16 vCPUs (AMD EPYC).", "RPBE single point, with a search for lower electronic states, 3 runs (144 to 147 atoms): 39 to 53 s each on 16 vCPUs (AMD EPYC).", "HSE06-D3(BJ) single point, with a search for lower electronic states, 3 runs (144 to 147 atoms): 20 to 24 s each on one H200.", "ωB97M-V single point, with a search for lower electronic states, 3 runs (144 to 147 atoms): 43 to 89 s each on one H200.", "rev-vdW-DF2 single points on 4 structures in the DFT code, with a search for lower electronic states (154 atoms): 289 s on 16 vCPUs (AMD EPYC).", "RPBE single points on 4 structures in the DFT code, with a search for lower electronic states (154 atoms): 271 s on 16 vCPUs (AMD EPYC).", "HSE06-D3(BJ) single points on 4 structures in the DFT code, with a search for lower electronic states (154 atoms): 2,238 s on 16 vCPUs (AMD EPYC).", "a run of the DFT code that needed more memory (147 atoms): 686 s on 16 vCPUs (AMD EPYC).", "ωB97M-V single points on 4 structures in the DFT code, with a search for lower electronic states (154 atoms): 285 s on one H100.", "r²SCAN+rVV10 force constants by finite differences in the DFT code, 5 runs (144 to 154 atoms): 263 to 1,187 s each on 16 vCPUs (AMD EPYC).", "r²SCAN+rVV10 force constants by finite differences in the DFT code, 2 runs (7 to 10 atoms): 204 to 241 s each on 8 vCPUs (AMD EPYC).", "search for bound states with the learned potential PET-MAD and D3(BJ) (154 atoms): 352 s on 16 vCPUs (Intel Xeon).", "search for low forms with the learned potential PET-MAD and D3(BJ) (147 atoms): 2,642 s on 16 vCPUs (AMD EPYC).", "r²SCAN+rVV10 relaxation of a molecule in the DFT code, with the learned potential OrbMol-v2 choosing the steps, 2 runs (7 to 10 atoms): 19 to 20 s each on 16 vCPUs (AMD EPYC).", "a run of the DFT code that needed more memory, 2 runs (7 to 10 atoms): 33 to 47 s each on 8 vCPUs (AMD EPYC).", "ωB97M-V single point of a molecule in the DFT code, with a search for lower electronic states, 2 runs (7 to 10 atoms): 16 to 17 s each on one H200."]}